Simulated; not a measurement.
{"formula": "La3AsS6", "space_group": "Cmc2_1", "property": "relaxed structure and formation energy", "method": {"name": "r²SCAN+rVV10", "program": "dft", "known_error": "On compounds with a large volume per atom in our tests, it missed measured formation enthalpies by 0.06 eV per atom and volumes by 1.7% on average. Its competing phases and elements may have used any of our builds. Put on one zero, their energies agreed within 0.13 meV per atom in nine of ten, but about one magnetic run in fifty ended in another state."}, "notes": ["A learned potential took the relaxation's first steps, and DFT finished it. No distortion of lower symmetry was looked for, except any that an order of spins or orbitals brings, so the crystal may be unstable against one.", "The hull is built from a list of measured and predicted phases of these elements, in the same method. Most of those were relaxed by a learned potential and then loosely by DFT, which in a few left the potential's cell as it was.", "A label such as La1 counts that element's sites, in the structure's order.", "The formation energy is relative to double hcp La, grey As and orthorhombic S₈.", "Our list of phases has no other structure of this formula, so none was compared.", "The gap in r²SCAN+rVV10 is typically 20 to 30% too narrow, by our tests."], "values": {"formation_energy_eV_per_atom": -1.902, "energy_above_hull_meV_per_atom": 69, "cohesive_energy_eV_per_atom": 5.32, "band_gap_eV": 2.08, "gap_is_direct": false, "least_direct_gap_eV": 2.24, "density_g_per_cm3": 4.2, "volume_Å3_per_atom": 27.04, "magnetic_order": "none", "dimensions_of_bonding": 3, "is_polar": true, "nearest_neighbours_Å": {"As–S": 2.27, "La–S": 2.82}, "neighbours": {"La1 and La2": "7 S at 2.82 to 3.20 Å", "As": "3 S (2 at 2.27 and 1 at 2.36 Å) [AsS₃ trigonal pyramid]", "S1": "3 La (2 at 2.82 and 1 at 2.84 Å)", "S2": "1 As at 2.36 Å and 4 La (2 at 3.01 and 2 at 3.20 Å)", "S3": "1 As at 2.27 Å and 3 La (1 at 2.97, 1 at 2.98 and 1 at 3.07 Å)", "S4": "4 La at 2.82 to 2.93 Å"}, "lowest_mixture_of_other_formulas": [{"formula": "La4As2S9", "space_group": "Pbcn", "share_of_atoms": 0.75, "formation_energy_eV_per_atom": -1.782, "structure_is_by_analogy": true}, {"formula": "La2S3", "space_group": "Pnma", "share_of_atoms": 0.25, "formation_energy_eV_per_atom": -2.538, "structure_is_from": "the Materials Project"}], "energy_above_that_mixture_meV_per_atom": 69}, "structure": {"cell": {"a": 11.015, "b": 13.647, "c": 7.196}, "sites": [["La", "4a", 0, 0.103, 0], ["La", "8b", 0.1879, 0.3976, 0.0655], ["As", "4a", 0, 0.3217, 0.6349], ["S", "4a", 0, 0.2792, 0.2089], ["S", "4a", 0, 0.4722, 0.7977], ["S", "8b", 0.1586, 0.2445, 0.7728], ["S", "8b", 0.1621, 0.0202, 0.2825]], "relaxed_in": "r²SCAN+rVV10", "before_relaxation": {"source": "a calculated one from the Alexandria database", "space_group": "Cmc2_1", "cell": {"a": 11.07, "b": 13.779, "c": 7.227}, "sites": [["La", "4a", 0, 0.1036, 0], ["La", "8b", 0.1882, 0.3982, 0.0586], ["As", "4a", 0, 0.3163, 0.6317], ["S", "4a", 0, 0.2826, 0.203], ["S", "4a", 0, 0.4689, 0.7867], ["S", "8b", 0.1602, 0.242, 0.7752], ["S", "8b", 0.1615, 0.0183, 0.2793]]}}, "notes_on_the_results": {"notes": ["Through its 7 S, La1 shares edges with 8 La and 1 As, and corners with 2 La. Through its 7 S, La2 shares a face with 1 La, edges with 5 La and 1 As, and corners with 5 La and 2 As. Through its 3 S, As shares edges with 3 La, and corners with 4 La.", "The relaxed crystal is itself among the listed phases, one from Alexandria.", "No moments survive from a start with parallel spins.", "The band gap is indirect, from a point near k = (0, 0, 0.28) to a point near k = (0, 1, 0.25). The least direct gap lies at a point near k = (0, 1, 0.26). Here k is in the reciprocal axes of the conventional cell."]}, "run_times": {"relaxation_and_ground_state": ["The learned potential PET-MAD, first guess at the structure, which DFT may not use (20 atoms): 12 s on 4 vCPUs (AMD EPYC).", "r²SCAN+rVV10 single point (20 atoms, 16 k-points, spin-polarised): 36 s on 4 vCPUs (AMD EPYC).", "r²SCAN+rVV10 single point (20 atoms, 90 k-points): 19 s on 16 vCPUs (AMD EPYC).", "r²SCAN+rVV10 relaxation (20 atoms, 16 k-points, 7 steps): 16 s on 16 vCPUs (AMD EPYC).", "r²SCAN+rVV10 single point with band energies, 3 runs (20 atoms, 16 k-points): from 23 s (bands at 33 k-points) to 27 s (bands at 48 k-points) on 16 vCPUs (AMD EPYC), summing to 76 s.", "Together these used 33 vCPU-minutes."]}}